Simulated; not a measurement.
{"title": "A matched pair for the selective deposition of SiO₂: SiH(NMe₂)₃, with BuSH as the inhibitor, on Cu(111) and on SiOCH", "precursor": "SiH(NMe₂)₃ [tris(dimethylamino)silane]", "inhibitor": "BuSH [butanethiol]", "co-reactant": "H₂O [water]", "series": ["Selective deposition: each precursor, after BuSH [butanethiol], on two surfaces. The first is bare Cu(111), and the second is methylated amorphous SiO₂ (a model of SiOCH), with 2.8 Si–CH₃ and 1.4 OH per nm²"], "method": "Plane-wave PAW DFT, on periodic slabs. Learned potentials quenched any glass and proposed the poses and paths, and r²SCAN+rVV10 refined the lowest, so it gives the structures, bond lengths and charges. The other functionals' energies are single points on those structures, with hybrids only where the slab has a gap. A lower pose or path may exist, and only a few sorts of first reaction were searched. On a layer those were up to three sorts at what is left of the surface, and one attack on the inhibitor.", "known_errors": "Such calculations failed our test of whether they predict a measured selectivity. A kinetic rule, which we fixed beforehand, turned their energies into a call of growth on one surface, on the other, or with no selectivity. It was right for 22 of 50 published cases (44%), where always saying “no selectivity” is right for 25. Of the 25 selective cases it got 6 and had 3 backwards, and it called 9 of the other 25 selective. Where all the functionals agreed it was right for 19 of 38. On 24 further cases it got 11, as does that same guess. This tests the slabs, the energies and that rule together, and says nothing of any one energy's accuracy. The simpler comparisons of rates that are given here weren't tested themselves, and neither they nor the methods' agreement should be read as a forecast of whether or where a film grows. Each surface is one small, ideal patch, which is taken to stay as it is. A rate is that of the most reactive site that was found, however scarce, so a face with few such sites can seem as reactive as one with many. Steps, grain boundaries, dirt, later reactions, the precursor's decomposition in the gas and the growth of nuclei are left out, so a ratio of first steps' rates isn't a film's selectivity. This method's transition states missed our check against measurements: r²SCAN+rVV10 put 18 of 19, mostly of small molecules on silicon and metals, lower against the gas than experiments do, and was off by 0.38 eV on average (76% of their mean size, or 3.7 decades in a rate at 250 °C), and rev-vdW-DF2 by 0.30 eV (59%). A second check judged r²SCAN+rVV10's mean errors by pass marks that we fixed beforehand. Its measurements are mostly of small molecules, and its desorptions mostly of weakly bound ones, near 200 K. The 55 free-energy barriers to desorption from metals were 22% off, mostly too high, which passes, but is no better than guessing one value for all (rev-vdW-DF2 was 30% off, mostly too low, and misses). Without Au and Ag r²SCAN+rVV10's error is 32%, which would miss. The 31 on bare oxides and graphite were 18% off, which passes (rev-vdW-DF2 was 29% off, and misses). The 20 prefactors of desorption were 1.5 decades off, mostly too high, which only just passes, but is no better than guessing one value for all. The 16 free-energy barriers to a first reaction on metals were 26% off, mostly too low, which misses (rev-vdW-DF2 was 26% off, mostly too low, and misses). The 14 free-energy barriers to a layer's decomposition on metals were 51% off, mostly too high, which misses, and is no better than guessing one value for all (rev-vdW-DF2 was 50% off, and misses). The worst was four times too high, in a perfect layer that left its fragments no free site, and 3 more layers gave no value. The 10 chances that a precursor reacts at a collision were 4.2 decades off, too high in 8, which misses, and is no better than guessing one value for all (rev-vdW-DF2 was 4.0 decades off, too high in 8, and misses). About half of those references are our estimates from the dose that saturates a face, whereas the calculation is for its best site. The 12 chances that H₂ or CH₄ reacts at a collision with a metal were 1.6 decades off, too high in 12, which passes (rev-vdW-DF2 was 1.0 decades off, too high in 10, and passes). The 43 full layers' densities were 27% off, which misses. On metals the outcome was right for 42 of 43 molecules that react on heating, and 18 of 27 that leave whole, which misses. Another 5 of its slowest cases hadn't ended. No rate was checked for a precursor of Mo, Ru or Hf, on a native oxide, or for any precursor on a layer. The SiOCH slab may not be in its lowest form. ", "definitions": "Energies are electronic ones, in eV, with no zero-point term. A binding energy, a top and a reaction energy count from the surface and the molecule apart, and are negative where they lie lower. A reaction's top is its highest saddle, or what stands in for one, and its products may lie higher still. Its barrier is that top above the whole molecule's bound state, as it's given. No barrier was searched between that state and the gas or a path's start, so the desorption barrier is taken as the binding's size. A reaction's values are those of the site where its path was followed, and its product may lie lower at another. A table of the fastest reaction's rates takes each method's own fastest at each temperature. But on a layer each reaction's way in from the gas was followed too, and gives the top where it's the harder step. A layer's loss counts from the intact layer, with any co-reactant apart. It's that of one of the better-held molecules, so a weaker one may go sooner, and the last ones later. A method that has no value for it is given r²SCAN+rVV10's in the fates. Those and the uptakes are a freshly dosed layer's, before any co-reactant. A star marks what is bound to the surface, and ·H a molecule or ligand that has taken up a hydrogen.", "rates": {"about": "Rates are by transition-state theory, from each named method's energies on r²SCAN+rVV10's structures, with a value for each temperature. The spread is the range of the methods' logarithms. rev-vdW-DF2 and optB88-vdW are close kin, so their agreement shows little. Gases are ideal, with their translation, rigid rotation, symmetry number and spin. Calculated vibrations are r²SCAN+rVV10's harmonic ones, of the whole molecule and of the surface's light atoms that it engages. A small imaginary one counts as real, and any under 50 cm⁻¹ is raised to that. Estimated vibrations come from a rule of ours, which turns a gas's rigid motions into soft vibrations and is fitted to calculated ones, so their prefactors are only typical ones. On 919 calculated states, most of them outside that fit, it misses the free energy's thermal part by 12% on average (about 13-fold in a rate at 280 °C), and by far more with bulky ligands, so it's shifted to match a like calculated state where there is one. For a bulky precursor that is bonded or reacting on an insulator's layer, that shift instead comes from fits of ours to how tightly its structure is held, made on about 4,000 calculated states. With each face left out in turn, they miss those states' thermal part by 5% on average (about threefold in a rate at 250 °C). They're less sure in the most crowded states, and at a top that is no saddle. On a conductor's layer the same fits are used, and are less sure, since they were made on insulators. They're corrected there by half of their mean miss on the clean face, for that precursor or else for others. Every site is taken to cover 0.2 nm², to match the calculated one, to ignore its neighbours and to trap each molecule that strikes it while it's empty. Desorption follows from that by detailed balance. “At once” marks a constant over kT/h, about 10¹³ s⁻¹, where this theory fails and no spread is given. A reaction's rate is how fast an unreacted site is converted for good, if that were its only reaction. A product can fall back until its by-product leaves, or until a further step uses it up, which is assumed to take a second. Only the time that a site spends unreacted is counted, so a rate can exceed that step's. A layer's group that leaves as a molecule counts as lost only once it's in the gas. An H atom that splits off an arriving molecule on a metal is assumed not to return. The rate includes the wait for a molecule, so it can't exceed the collisions, and methods that all reach that limit may still differ on the barrier. Tunnelling, other conformers and a weakly bound molecule's free gliding are left out, so the spread isn't the whole error. These are single steps on an ideal face, and not rates of growth.", "celsius": [150, 250, 350], "pressures_Pa": {"precursor": 10, "inhibitor": 100, "co-reactant": 100}}, "surfaces": {"Cu(111)": {"is": "bare Cu(111)", "work_function_eV": {"r²SCAN+rVV10": 4.93}}, "SiOCH": {"is": "methylated amorphous SiO₂ (a model of SiOCH), with 2.8 Si–CH₃ and 1.4 OH per nm²", "note": "This is one patch of 1.5 nm² of one glass, whose sites differ from each other and from other patches'. It has strained small rings, and hollows about 5 Å deep. Its methyls are all on top, where a real low-k film also has them inside, and often pores.", "slab's_band_edges_from_the_vacuum_eV": {"r²SCAN+rVV10": {"highest_filled": -7.73, "lowest_empty": -1.43}, "HSE06-D3(BJ)": {"highest_filled": -8.57, "lowest_empty": -1.24}}}}, "precursor_on_the_clean_surfaces": {"Cu(111)": {"cell": "0.88 nm², 64 atoms before the gas, 4×4 k-points and 510 eV", "whole_molecule": {"held_by": "1 bond between its N and the face's Cu", "shortest_distances_Å": {"its N to the face's Cu": 2.28}, "its_most_stretched_bond": "Si–N, by 3%", "bader_charge_of_the_bound_molecule_e": 0.02, "binding_energy_eV": {"r²SCAN+rVV10": -1.15, "rev-vdW-DF2": -0.75, "optB88-vdW": -0.91, "spread": "0.40 eV (35%)"}, "vibrations": "calculated", "desorption": {"log10_prefactor_per_second_at_250_C": 19.0, "log10_rate_constant_per_second": {"r²SCAN+rVV10": [6.1, 8.6, 10.3], "rev-vdW-DF2": [10.9, 12.5, "at once"], "optB88-vdW": [9.1, 11.0, 12.3], "spread": [4.8, 3.9, null]}}}, "fastest_reaction_by_r²SCAN+rVV10_at_250_C": {"equation": "SiH(NMe₂)₃ → Si(NMe₂)₃* + H*", "doubts": ["Some of these results are doubtful; see the notes after them."], "sort": "scission of its Si–H bond", "lengths_at_its_top_Å": {"Si–H, parting": 1.71}, "bader_charge_of_the_gas's_atoms_at_its_end_e": -0.32, "reaction_energy_eV": {"r²SCAN+rVV10": -1.59, "rev-vdW-DF2": -1.0, "optB88-vdW": -1.04, "spread": "0.59 eV (37%)"}, "vibrations": "calculated", "log10_prefactor_per_second_at_250_C": 12.8, "notes_on_the_results": {"doubts": ["By r²SCAN+rVV10 at 250 °C its H could return within a second, so its rate holds only if that H is carried off.", "Its reaction energy is that of a lower form of the product, to which no way was calculated."]}}, "other_reactions": [{"equation": "SiH(NMe₂)₃ → SiH(NMe₂)₂* + NMe₂*", "r²SCAN+rVV10": {"reaction_energy_eV": -0.99}, "notes_on_the_results": {"doubts": ["At 250 °C its product mostly falls back."]}}]}, "SiOCH": {"cell": "1.45 nm², 109 atoms before the gas, 1×1 k-points and 540 eV", "whole_molecule": {"held_by": "1 hydrogen bond between its N and the face's H", "shortest_distances_Å": {"its N to the face's H": 1.65}, "bader_charge_of_the_bound_molecule_e": 0.09, "binding_energy_eV": {"r²SCAN+rVV10": -0.88, "rev-vdW-DF2": -0.82, "optB88-vdW": -1.06, "HSE06-D3(BJ)": -0.92, "ωB97M-V": -0.87, "spread": "0.24 eV (27%)"}, "vibrations": "calculated", "desorption": {"log10_prefactor_per_second_at_250_C": 18.5, "log10_rate_constant_per_second": {"r²SCAN+rVV10": [9.2, 11.0, 12.2], "rev-vdW-DF2": [10.0, 11.6, 12.7], "optB88-vdW": [7.1, 9.3, 10.7], "HSE06-D3(BJ)": [8.7, 10.6, 11.9], "ωB97M-V": [9.3, 11.1, 12.3], "spread": [2.9, 2.3, 2.0]}}}, "fastest_reaction_by_r²SCAN+rVV10_at_250_C": {"equation": "O–H* + SiH(NMe₂)₃ → O–SiH(NMe₂)₂* + HNMe₂", "sort": "exchange of its NMe₂ with the face's O–H", "lengths_at_its_top_Å": {"O–H, parting": 1.61, "H–N, forming": 1.06, "Si–O, forming": 2.48}, "reaction_energy_with_the_by_product_in_the_gas_eV": {"r²SCAN+rVV10": -1.03, "rev-vdW-DF2": -0.94, "optB88-vdW": -1.12, "HSE06-D3(BJ)": -1.12, "ωB97M-V": -1.06, "spread": "0.18 eV (17%)"}, "desorption_barrier_of_the_by_product_eV": {"r²SCAN+rVV10": 0.35, "rev-vdW-DF2": 0.33, "optB88-vdW": 0.49, "HSE06-D3(BJ)": 0.37, "ωB97M-V": 0.39, "spread": "0.16 eV (46%)"}, "vibrations": "calculated", "log10_prefactor_per_second_at_250_C": 11.3}, "other_reactions": [{"equation": "O–H* + SiH(NMe₂)₃ → O–Si(NMe₂)₃* + H₂", "r²SCAN+rVV10": {"reaction_energy_with_the_by_product_in_the_gas_eV": -1.75}}]}}, "inhibitor_on_the_clean_surfaces": {"Cu(111)": {"cell": "0.88 nm², 64 atoms before the gas, 4×4 k-points and 510 eV", "whole_molecule": {"held_by": "1 bond between its S and the face's Cu", "shortest_distances_Å": {"its S to the face's Cu": 2.34}, "bader_charge_of_the_bound_molecule_e": 0.05, "binding_energy_eV": {"r²SCAN+rVV10": -1.14, "rev-vdW-DF2": -0.9, "optB88-vdW": -1.0, "spread": "0.24 eV (21%)"}, "vibrations": "calculated", "desorption": {"log10_prefactor_per_second_at_250_C": 17.3, "log10_rate_constant_per_second": {"r²SCAN+rVV10": [4.6, 7.0, 8.7], "rev-vdW-DF2": [7.4, 9.3, 10.6], "optB88-vdW": [6.3, 8.4, 9.9], "spread": [2.8, 2.3, 1.9]}}}, "fastest_reaction_by_r²SCAN+rVV10_at_250_C": {"equation": "BuSH → SBu* + H*, by S–H scission", "doubts": ["Some of these results are doubtful; see the notes after them."], "sort": "scission of its S–H bond", "lengths_at_its_top_Å": {"S–H, parting": 1.67}, "bader_charge_of_the_gas's_atoms_at_its_end_e": -0.68, "reaction_energy_eV": {"r²SCAN+rVV10": -1.89, "rev-vdW-DF2": -1.42, "optB88-vdW": -1.44, "spread": "0.47 eV (25%)"}, "vibrations": "calculated", "log10_prefactor_per_second_at_250_C": 13.1, "notes_on_the_results": {"doubts": ["Its reaction energy is that of a lower form of the product, to which no way was calculated."]}}, "other_reactions": [{"equation": "BuSH → SH* + C₄H₉*", "doubts": ["Some of these results are doubtful; see the notes after them."], "r²SCAN+rVV10": {"reaction_energy_eV": -1.34}, "notes_on_the_results": {"doubts": ["At 250 °C its product mostly falls back.", "Its reaction energy is that of a lower form of the product, to which no way was calculated."]}}]}, "SiOCH": {"cell": "1.45 nm², 109 atoms before the gas, 1×1 k-points and 540 eV", "whole_molecule": {"held_by": "1 hydrogen bond between its S and the face's H and 1 hydrogen bond between its H and the face's O", "shortest_distances_Å": {"its S to the face's H": 2.22, "its H to the face's O": 2.27}, "bader_charge_of_the_bound_molecule_e": 0.06, "binding_energy_eV": {"r²SCAN+rVV10": -0.76, "rev-vdW-DF2": -0.75, "optB88-vdW": -0.96, "HSE06-D3(BJ)": -0.87, "ωB97M-V": -0.77, "spread": "0.21 eV (28%)"}, "vibrations": "calculated", "desorption": {"log10_prefactor_per_second_at_250_C": 16.9, "log10_rate_constant_per_second": {"r²SCAN+rVV10": [9.3, 10.8, 11.7], "rev-vdW-DF2": [9.4, 10.8, 11.8], "optB88-vdW": [6.8, 8.8, 10.1], "HSE06-D3(BJ)": [7.9, 9.6, 10.8], "ωB97M-V": [9.1, 10.6, 11.6], "spread": [2.6, 2.0, 1.7]}}}, "fastest_reaction_by_r²SCAN+rVV10_at_250_C": {"equation": "OH* + BuSH → SBu* + H₂O", "sort": "condensation of its S–H with the face's O–H group", "lengths_at_its_top_Å": {"S–H, parting": 1.76, "Si–O, parting": 1.8, "H–O, forming": 1.11, "Si–S, forming": 2.4}, "reaction_energy_with_the_by_product_in_the_gas_eV": {"r²SCAN+rVV10": 0.29, "rev-vdW-DF2": 0.25, "optB88-vdW": 0.14, "HSE06-D3(BJ)": 0.13, "ωB97M-V": 0.24, "spread": "0.16 eV (55%)"}, "desorption_barrier_of_the_by_product_eV": {"r²SCAN+rVV10": 0.32, "rev-vdW-DF2": 0.26, "optB88-vdW": 0.31, "HSE06-D3(BJ)": 0.26, "ωB97M-V": 0.28, "spread": "0.06 eV (19%)"}, "vibrations": "calculated and estimated", "log10_prefactor_per_second_at_250_C": 11.5}, "other_reactions": [{"equation": "BuSH → SBu* + H*, by S–H scission, opening one of the face's Si–O bonds", "r²SCAN+rVV10": {"reaction_energy_eV": -0.4}, "notes_on_the_results": {"doubts": ["At 250 °C its product mostly falls back."]}}]}}, "inhibitor_layers": {"Cu(111)": {"form": "a layer of C₄H₉S from BuSH, held by S–Cu bonds (BuSH → C₄H₉S* + ½ H₂)", "molecules_in_the_cell": 9, "molecules_per_nm2": 6.1, "height_Å": 7.9, "bonds_to_the_face": {"S–Cu": {"for_each_molecule": 3.0, "mean_Å": 2.31}}, "share_of_the_face_hidden_from_above": 0.97, "widest_opening_from_above_Å": 0.4, "widest_opening_with_one_missing_Å": 2.2, "energy_of_adding_the_first_eV": {"r²SCAN+rVV10": -1.59, "rev-vdW-DF2": -1.2, "optB88-vdW": -1.23, "spread": "0.39 eV (25%)"}, "loss_by_heat": {"equation": "C₄H₉S* → C₄H₉* + S*", "doubts": ["Some of these results are doubtful; see the notes after them."], "reaction_energy_eV": {"r²SCAN+rVV10": 1.39, "rev-vdW-DF2": 1.29, "optB88-vdW": 1.25, "spread": "0.14 eV (10%)"}, "vibrations": "calculated and estimated", "log10_rate_of_crossing_its_top_per_molecule_per_second": {"r²SCAN+rVV10": [-5.1, -1.6, 0.7], "rev-vdW-DF2": [-3.7, -0.5, 1.7], "optB88-vdW": [-3.4, -0.3, 1.9], "spread": [1.7, 1.3, 1.2]}, "notes_on_the_results": {"doubts": ["By r²SCAN+rVV10 at 250 °C its product mostly falls back, so its rate of crossing is an upper limit on its decomposing by this path.", "In C₄H₉S* → C₄H₉* + S* nothing was followed to the gas. Its products lie where the path ended, which may be far above their lowest places. So the molecule may decompose nearly as fast as it crosses that top."]}}, "loss_by_H₂O": {"equation": "C₄H₉S* + H₂O → BuSH + OH*", "doubts": ["Some of these results are doubtful; see the notes after them."], "reaction_energy_with_the_by_product_in_the_gas_eV": {"r²SCAN+rVV10": 1.75, "rev-vdW-DF2": 1.65, "optB88-vdW": 1.76, "spread": "0.11 eV (6%)"}, "the_same_with_the_product_settled_to_a_lower_form_which_the_rates_do_not_use_eV": {"r²SCAN+rVV10": 1.51, "rev-vdW-DF2": 1.42, "optB88-vdW": 1.52, "spread": "0.10 eV (7%)"}, "vibrations": "calculated", "notes_on_the_results": {"doubts": ["A stretch of its way has no located saddle, and a higher one may lie there.", "This is of H₂O's binding. No bound state of the whole molecule was found."]}}}, "SiOCH": {"no_layer": "No layer was built, since by r²SCAN+rVV10 the whole molecule leaves within a second even at 100 °C, and no reaction that was found would leave a lasting product within an hour at 1 kPa and up to 400 °C."}}, "precursor_on_a_full_layer": {"Cu(111)": {"note": "These take the layer as given, though r²SCAN+rVV10 doesn't show it to stay at 350 °C.", "cell": "1.48 nm², with 234 atoms in the slab and its layer, 2×2 k-points and a cutoff of 510 eV", "not_searched": ["The clean face's reaction SiH(NMe₂)₃ → SiH(NMe₂)₂* + NMe₂* wasn't searched here."], "whole_molecule": {"held_by": "no bond or hydrogen bond, going by distances", "shortest_distances_Å": {"its Si to an inhibitor's H": 3.07}, "height_of_its_Si_above_the_undisturbed_layer's_highest_heavy_atom_Å": 3.0, "bader_charge_of_the_bound_molecule_e": 0.01, "binding_energy_eV": {"r²SCAN+rVV10": -0.43, "rev-vdW-DF2": -0.4, "optB88-vdW": -0.64, "spread": "0.24 eV (56%)"}, "vibrations": "estimated", "desorption": {"log10_rate_constant_per_second": {"r²SCAN+rVV10": ["at once", "at once", "at once"], "rev-vdW-DF2": ["at once", "at once", "at once"], "optB88-vdW": [12.0, "at once", "at once"]}}}}}, "precursor_on_a_layer_with_one_molecule_missing": {"Cu(111)": {"note": "These take the layer as given, though r²SCAN+rVV10 doesn't show it to stay at 350 °C.", "cell": "1.48 nm², with 220 atoms in the slab and its layer, 2×2 k-points and a cutoff of 510 eV", "not_searched": ["The clean face's reaction SiH(NMe₂)₃ → SiH(NMe₂)₂* + NMe₂* wasn't searched here."], "whole_molecule": {"held_by": "no bond or hydrogen bond, going by distances", "shortest_distances_Å": {"its H to an inhibitor's H": 2.25}, "height_of_its_Si_above_the_undisturbed_layer's_highest_heavy_atom_Å": 2.6, "bader_charge_of_the_bound_molecule_e": 0.01, "binding_energy_eV": {"r²SCAN+rVV10": -0.5, "rev-vdW-DF2": -0.43, "optB88-vdW": -0.72, "spread": "0.29 eV (58%)"}, "vibrations": "estimated", "desorption": {"log10_rate_constant_per_second": {"r²SCAN+rVV10": ["at once", "at once", "at once"], "rev-vdW-DF2": ["at once", "at once", "at once"], "optB88-vdW": [11.1, 12.5, "at once"]}}}}}, "comparison": {"about": "These are calculated steps on ideal slabs, and no forecast of whether or where a film grows, even where the methods agree. A rule that we built on such steps called 22 of 50 published cases of selective deposition rightly (44%), where always saying “no selectivity” gets 25. What follows comes from the same states as the rates above. The precursor's uptake is how often an empty site gains it for at least a second. Where the bound molecule stays that long, every collision is assumed to count, less any that a calculated saddle before that state turns back. Otherwise it's the collisions times the chance of its likeliest reaction that leaves its central atom there. It has a range where a product can fall back or carry that atom off, or where the whole molecule, if it ignored its neighbours, would fill most sites but leaves within a second, as the further step that uses that state up takes a second or no time. Where r²SCAN+rVV10 has a by-product leave within that second, its calculated exit is the further step, and gives no range. By our own criterion the inhibitor stays where a lone molecule takes the layer's form within 100 s at 100 Pa, and then can't return to the gas within a second. A form that loses an H to a metal, or an acidic one to a bare metallic nitride's N or a metal's adsorbed O (whose hop to the metal is assumed), stays instead unless it's over 0.2 eV uphill in free energy, with that H adsorbed or gone as H₂ at 0.1 Pa, and always where we lack the H's energy. The layer is then taken to be complete, unless heat removes one of its molecules, or takes one over the top of a scission on a metal (other than a β hydrogen's), within a second, which may only thin it, and the precursor then has no rate. Nor has it where a form that wouldn't last crosses such a top, or loses one of two fragments other than H, sooner than it returns to the gas. Otherwise, where no form stays the surface is taken to be clean, though a few molecules may still break there, and where only another form does, whose layer wasn't calculated, the precursor has no rate. A layer is full by our own cut-off on what a further molecule gains, and a missing molecule's site is as it was before the inhibitor came. Further bonds, cross-links and reactions of a molecule's leftover ligands are left out, and only a few sorts of loss were searched. A form that has given off a by-product is assumed not to return, though on a hydroxylated oxide it might, by taking a neighbouring OH's proton.", "the_inhibitor's_fate": {"Cu(111)": {"r²SCAN+rVV10": ["stays", "stays", "may decompose"], "rev-vdW-DF2": ["stays", "stays", "may decompose"], "optB88-vdW": ["stays", "stays", "thins or decomposes"]}, "SiOCH": {"r²SCAN+rVV10": ["reacts too slowly to stay", "reacts too slowly to stay", "reacts too slowly to stay"], "rev-vdW-DF2": ["reacts too slowly to stay", "reacts too slowly to stay", "reacts too slowly to stay"], "optB88-vdW": ["reacts too slowly to stay", "reacts too slowly to stay", "reacts too slowly to stay"], "HSE06-D3(BJ)": ["reacts too slowly to stay", "reacts too slowly to stay", "reacts too slowly to stay"], "ωB97M-V": ["reacts too slowly to stay", "reacts too slowly to stay", "reacts too slowly to stay"]}}, "log10_of_the_precursor's_uptake_on_Cu(111)_over_that_on_SiOCH": {"without the inhibitor": {"r²SCAN+rVV10": [4.8, 5.2, 5.5], "rev-vdW-DF2": [4.7, 4.2, 3.7], "optB88-vdW": [1.8, 2.4, 2.2], "spread": [3.0, 2.8, 3.3]}}, "at_250_C": {"the inhibitor": "By r²SCAN+rVV10, on Cu(111) the inhibitor stays, and on SiOCH it reacts too slowly to stay. On Cu(111) heat breaks up a better-held molecule of the layer in very roughly 10^2 s (C₄H₉S* → C₄H₉* + S*, +1.4 eV), though its fragments lie so high, where its path ended, that they would nearly always rejoin. What that leaves can differ from the calculated gap.", "without the inhibitor": "By r²SCAN+rVV10, on Cu(111) the precursor is taken up by reacting (SiH(NMe₂)₃ → Si(NMe₂)₃* + H*), at about 10^4 s⁻¹. On Cu(111) that holds only if the H that it loses doesn't return. On SiOCH the precursor is taken up by reacting (O–H* + SiH(NMe₂)₃ → O–SiH(NMe₂)₂* + HNMe₂), at about 10^-1 s⁻¹. Its calculated uptake is at least tenfold faster on Cu(111) by all 3 methods. It's over 1 s⁻¹ on both by optB88-vdW."}}, "run_times": {"about": "Measured hours of all the calculations that this pair draws on, most of which other records share. A card is a GPU.", "programs": ["dft", "dft", "PET-MAD-S 1.6.0", "dft-python", "simple-dftd3 1.7"], "r²SCAN+rVV10": {"core_hours": 1600.34}, "rev-vdW-DF2": {"core_hours": 215.65}, "optB88-vdW": {"core_hours": 191.25}, "HSE06-D3(BJ)": {"core_hours": 22.8, "card_hours": 0.04}, "ωB97M-V": {"core_hours": 30.33, "card_hours": 0.08}, "searches, and other runs": {"core_hours": 836.26, "card_hours": 0.18}}}